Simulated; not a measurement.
{"material": "amorphous SiO₂/largely crystalline HfO₂ with an oxide layer of 50% Sc and 50% Te", "family": "dipole layers between amorphous silica and largely crystalline hafnia", "design": {"dopant": "Sc", "codopant": "Te", "share": 50}, "added_cations_1e14_per_cm2": {"Sc": 3.63, "Te": 3.63}, "method": "Learned potentials made this structure. NEP89 quenched the two films, and PET-MAD relaxed them, and then, with every mass set to 25 u, melted the middle of the stack at 5000 K, held it at 3200 K for 4.5 ps, cooled it to 1400 K in 9 ps and then to 100 K, and relaxed it. r²SCAN at 500 eV (PAW, Γ point, dipole correction) then relaxed it for up to 12 steps, towards 0.12 eV/Å. Atoms tagged 0 stayed where the potentials put them, and those tagged 2 moved as one body. The undoped stacks' and crystalline oxides' values were calculated beforehand in the DFT code, with the same PAW files. A threshold shift is the vacuum step of a blank, which is the same stack with a layer of HfO₂, less this stack's.", "check_against_measurements": "This method missed its check: for six elements, differences between mean shifts were 0.32 V off, where 0.25 was allowed and predicting no change gives 0.44. That supports a large change's direction, and not its size. The other quantities are unchecked. Measured with Sc alone, in other stacks: −0.05 V for a whole film of its oxide, with fixed charge taken out (Adachi et al., ECS Transactions 11(4), 157, 2007). No measured shift was compared for Te.", "limits": "There is no silicon channel, gate metal or fixed charge, and the layer was put at the interface by hand. The potentials have no explicit long-range electrostatics. PET-MAD's energies favour large dipoles more than r²SCAN's do, so it probably exaggerates differences between layers. The slab's free faces can set its gap. The melt's height is fixed by an assumed volume for each oxide, which the added thickness mostly repeats.", "note": "This is one small glass. Its step scatters from glass to glass by 0.6 to 1.2 V, depending on the layer, so only the mean of many is a prediction. A state's shares are as the DFT code divides it among the atoms, and another division would give other shares.", "zero_of_the_shifts": "The blank only adds HfO₂ to HfO₂, which should shift nothing, yet its vacuum step lies 0.26 ± 0.05 V from that of the stack with no layer, for an unknown cause. So the zero of these shifts is unsure by about that much, and those from the blank were mostly more negative than the measured ones.", "threshold_shift_of_all_cells_V": {"mean": -0.511, "standard_error": 0.065, "cells": 126, "mean_from_the_stack_with_no_layer": -0.248}, "r2SCAN": {"vacuum_step_hafnia_less_silica_eV": -0.602, "slab_gap_eV": 2.701, "highest_filled_state_shares": {"Si": 0.02, "O": 0.76, "Hf": 0.02, "Te": 0.2, "Sc": 0.01}, "lowest_empty_state_shares": {"Si": 0.01, "O": 0.4, "Hf": 0.01, "Te": 0.51, "Sc": 0.07}, "threshold_shift_V": -0.019, "largest_force_left_eV_per_angstrom": 0.09, "dopants": {"Sc": {"effective_coordination_number": 4.39, "oxygen_bond_angstrom": 2.036, "share_of_its_oxygens_on_Si": 0.5, "share_of_its_oxygens_on_Hf": 0.28}, "Te": {"effective_coordination_number": 3.02, "oxygen_bond_angstrom": 1.905, "share_of_its_oxygens_on_Si": 0.17, "share_of_its_oxygens_on_Hf": 0.42}}, "Si_O_Si_bridges": 43, "oxygens_on_one_Si": 10, "O_O_bonds": 0}, "structure_from_the_learned_potentials": {"cell_angstrom": [10.5, 10.5, 30.0], "elements": "Si O O Si Si O O O O Si O O O Si O Si O Si O O O O Si O Si Si Si Si O O Si O O O Si Si Si Si O O O O Si O O O Si O O O O O O O O Si O O O O O O O O O Si O Si O Si O Si O O O Hf O O Hf O Hf Hf Hf O O Hf Hf O Hf O O O Hf O Hf O O O O O Hf Hf O O Hf O Hf O O O O O O Hf Hf O O Hf O O O O O Hf O Hf O O O Hf O Hf O O O Hf Hf O O Hf O O O O O Te Sc O O Sc Te O O O Te O O O O O Sc Te O O O Sc", "tags": "0111101011101010110111000111001100110100100001010011111111011110001000012122112121212112222112111121222122111121111221221211222222122112121121211111111111111111111111", "positions_angstrom": [[6.169, 8.598, 8.754], [1.288, 9.923, 11.596], [9.828, 3.207, 9.843], [10.189, 9.907, 11.164], [8.821, 2.678, 15.176], [3.147, 6.063, 6.994], [3.457, 5.626, 10.899], [7.966, 6.501, 6.251], [5.456, 7.955, 10.071], [9.884, 0.193, 13.914], [10.134, 2.551, 16.156], [3.481, 0.656, 8.414], [8.758, 1.331, 14.28], [1.668, 5.991, 7.685], [6.842, 8.044, 16.445], [1.436, 3.488, 6.385], [3.81, 9.333, 12.466], [1.49, 2.309, 13.119], [7.749, 8.847, 8.945], [1.86, 1.468, 16.518], [4.908, 1.276, 10.457], [1.934, 7.472, 11.781], [9.06, 3.06, 6.731], [9.16, 4.525, 7.375], [2.323, 1.757, 8.602], [10.197, 4.054, 11.172], [4.317, 5.121, 12.162], [1.986, 6.257, 10.717], [2.502, 4.258, 5.372], [5.231, 5.897, 5.594], [8.716, 7.78, 9.696], [8.826, 4.668, 11.671], [0.892, 1.212, 9.123], [1.892, 6.64, 9.164], [6.294, 7.418, 11.345], [1.306, 2.876, 16.087], [6.396, 6.218, 6.738], [5.146, 9.096, 13.42], [6.425, 4.864, 7.675], [9.197, 1.808, 7.764], [0.787, 5.23, 10.988], [5.918, 7.503, 7.594], [6.14, 3.351, 7.098], [2.119, 2.193, 7.049], [5.834, 2.175, 8.168], [2.913, 2.781, 9.765], [3.899, 4.96, 6.022], [6.344, 8.609, 12.422], [10.445, 3.09, 5.791], [4.702, 3.563, 6.349], [1.918, 8.699, 14.097], [2.858, 1.988, 12.304], [0.401, 3.007, 12.19], [8.825, 3.958, 14.287], [5.77, 6.015, 12.08], [3.861, 2.394, 11.06], [4.748, 3.604, 11.709], [9.398, 0.576, 10.313], [7.493, 2.953, 6.216], [3.487, 5.25, 13.53], [7.81, 7.086, 10.877], [9.972, 8.514, 10.373], [0.213, 6.027, 14.982], [9.209, 6.753, 8.582], [0.376, 6.528, 6.764], [5.028, 0.92, 8.833], [9.411, 9.923, 12.583], [9.854, 1.72, 9.247], [5.696, 10.062, 8.333], [9.309, 6.097, 7.134], [1.32, 4.409, 7.745], [2.244, 8.9, 12.474], [7.269, 10.129, 22.81], [3.701, 5.862, 18.879], [2.015, 2.393, 24.576], [5.519, 3.765, 23.1], [5.675, 10.381, 17.2], [5.482, 1.026, 20.784], [3.771, 6.348, 24.203], [2.052, 8.689, 20.931], [2.019, 3.763, 23.103], [5.502, 10.102, 19.284], [9.018, 9.015, 23.103], [7.234, 8.764, 19.079], [5.521, 5.203, 24.627], [7.272, 2.228, 20.499], [0.248, 7.279, 20.445], [7.267, 7.603, 22.619], [0.271, 6.35, 24.203], [0.266, 7.602, 22.619], [9.018, 7.644, 24.576], [7.253, 3.758, 18.997], [2.046, 9.896, 19.283], [5.52, 10.453, 24.626], [2.016, 4.709, 19.175], [1.678, 9.316, 17.073], [8.814, 6.239, 20.243], [9.056, 3.541, 20.895], [2.016, 7.643, 24.578], [9.053, 1.012, 20.777], [2.018, 9.014, 23.104], [7.27, 6.35, 24.202], [3.763, 7.602, 22.62], [3.71, 0.616, 19.005], [0.269, 1.1, 24.201], [0.269, 10.127, 22.813], [0.272, 2.074, 20.481], [5.471, 8.733, 20.978], [7.244, 0.808, 19.112], [3.752, 3.339, 18.931], [0.265, 2.351, 22.617], [2.019, 6.181, 20.682], [0.366, 5.906, 18.852], [9.183, 4.659, 19.022], [7.248, 7.508, 20.577], [9.019, 10.453, 24.626], [3.762, 2.351, 22.617], [5.328, 4.597, 19.147], [0.27, 4.879, 22.813], [2.019, 10.452, 24.627], [2.005, 3.494, 20.892], [5.516, 2.394, 24.572], [0.271, 3.381, 18.917], [3.772, 7.303, 20.418], [2.022, 5.202, 24.628], [3.769, 1.1, 24.201], [9.016, 2.394, 24.572], [3.769, 4.878, 22.813], [5.516, 7.644, 24.574], [9.019, 3.765, 23.101], [1.694, 3.261, 14.477], [7.27, 1.101, 24.199], [3.768, 10.127, 22.813], [0.269, 0.65, 18.837], [2.919, 6.979, 16.09], [5.518, 9.015, 23.102], [3.709, 2.027, 20.499], [7.264, 2.354, 22.616], [5.471, 3.536, 20.919], [8.938, 10.038, 19.353], [9.02, 5.203, 24.626], [8.992, 8.706, 21.021], [7.27, 4.88, 22.811], [8.719, 5.384, 17.081], [6.086, 4.542, 14.395], [2.988, 8.822, 15.766], [0.21, 0.249, 16.782], [0.816, 0.976, 13.716], [4.879, 7.766, 14.362], [2.119, 5.465, 15.032], [9.329, 6.799, 15.98], [7.942, 6.558, 14.605], [8.747, 10.157, 17.308], [1.864, 4.253, 16.753], [5.698, 3.337, 15.781], [5.704, 6.228, 20.295], [0.182, 8.706, 19.117], [7.435, 2.63, 16.123], [1.952, 0.91, 20.74], [10.071, 9.735, 15.154], [7.762, 5.089, 13.167], [7.094, 9.928, 16.082], [5.6, 4.849, 16.931], [3.776, 8.651, 18.968], [5.552, 10.287, 14.383], [5.984, 6.609, 15.467]]}, "structure_after_r2SCAN": {"cell_angstrom": [10.5, 10.5, 30.0], "elements": "Si O O Si Si O O O O Si O O O Si O Si O Si O O O O Si O Si Si Si Si O O Si O O O Si Si Si Si O O O O Si O O O Si O O O O O O O O Si O O O O O O O O O Si O Si O Si O Si O O O Hf O O Hf O Hf Hf Hf O O Hf Hf O Hf O O O Hf O Hf O O O O O Hf Hf O O Hf O Hf O O O O O O Hf Hf O O Hf O O O O O Hf O Hf O O O Hf O Hf O O O Hf Hf O O Hf O O O O O Te Sc O O Sc Te O O O Te O O O O O Sc Te O O O Sc", "tags": "0111101011101010110111000111001100110100100001010011111111011110001000012122112121212112222112111121222122111121111221221211222222122112121121211111111111111111111111", "positions_angstrom": [[6.169, 8.598, 8.754], [1.24, 9.92, 11.545], [9.812, 3.213, 9.801], [10.153, 9.886, 11.12], [8.66, 2.606, 15.059], [3.147, 6.063, 6.994], [3.381, 5.624, 10.949], [7.966, 6.501, 6.251], [5.452, 7.95, 10.062], [9.728, 0.159, 13.82], [9.963, 2.436, 16.043], [3.481, 0.656, 8.414], [8.589, 1.304, 14.098], [1.668, 5.991, 7.685], [6.657, 7.974, 16.372], [1.436, 3.488, 6.385], [3.726, 9.262, 12.368], [1.404, 2.248, 13.067], [7.749, 8.847, 8.945], [1.662, 1.372, 16.488], [4.893, 1.275, 10.456], [1.805, 7.451, 11.804], [9.06, 3.06, 6.731], [9.16, 4.525, 7.375], [2.323, 1.757, 8.602], [10.139, 4.059, 11.138], [4.26, 5.101, 12.192], [1.921, 6.262, 10.724], [2.502, 4.258, 5.372], [5.231, 5.897, 5.594], [8.697, 7.768, 9.694], [8.751, 4.651, 11.605], [0.892, 1.212, 9.123], [1.892, 6.64, 9.164], [6.262, 7.41, 11.353], [1.13, 2.778, 16.028], [6.396, 6.218, 6.738], [5.014, 9.047, 13.38], [6.425, 4.864, 7.675], [9.197, 1.808, 7.764], [0.707, 5.247, 10.947], [5.918, 7.503, 7.594], [6.14, 3.351, 7.098], [2.119, 2.193, 7.049], [5.834, 2.175, 8.168], [2.906, 2.783, 9.758], [3.899, 4.96, 6.022], [6.274, 8.587, 12.44], [10.445, 3.09, 5.791], [4.702, 3.563, 6.349], [1.812, 8.789, 14.073], [2.799, 1.934, 12.284], [0.372, 3.02, 12.135], [8.74, 3.92, 14.222], [5.712, 6.0, 12.063], [3.826, 2.372, 11.065], [4.69, 3.589, 11.722], [9.378, 0.578, 10.296], [7.493, 2.953, 6.216], [3.438, 5.192, 13.568], [7.787, 7.096, 10.884], [9.973, 8.502, 10.314], [0.053, 5.952, 14.92], [9.209, 6.753, 8.582], [0.376, 6.528, 6.764], [5.028, 0.92, 8.833], [9.324, 9.829, 12.503], [9.854, 1.72, 9.247], [5.696, 10.062, 8.333], [9.309, 6.097, 7.134], [1.32, 4.409, 7.745], [2.153, 8.892, 12.453], [6.954, 10.047, 22.722], [3.398, 5.792, 18.79], [1.7, 2.312, 24.488], [5.205, 3.683, 23.012], [5.446, 10.271, 17.122], [5.191, 0.96, 20.696], [3.456, 6.267, 24.115], [1.749, 8.612, 20.839], [1.704, 3.682, 23.015], [5.217, 10.037, 19.205], [8.704, 8.933, 23.015], [6.943, 8.704, 19.004], [5.207, 5.121, 24.539], [6.971, 2.168, 20.408], [-0.059, 7.217, 20.354], [6.953, 7.521, 22.531], [-0.044, 6.268, 24.115], [-0.049, 7.52, 22.531], [8.704, 7.563, 24.488], [6.955, 3.692, 18.899], [1.757, 9.832, 19.216], [5.206, 10.372, 24.538], [1.714, 4.647, 19.098], [1.423, 9.235, 16.989], [8.505, 6.173, 20.145], [8.755, 3.475, 20.801], [1.701, 7.562, 24.49], [8.753, 0.946, 20.703], [1.703, 8.932, 23.016], [6.956, 6.268, 24.114], [3.449, 7.52, 22.532], [3.422, 0.546, 18.923], [-0.046, 1.019, 24.113], [-0.046, 10.046, 22.725], [-0.026, 2.006, 20.4], [5.161, 8.66, 20.885], [6.958, 0.757, 19.022], [3.455, 3.273, 18.844], [-0.05, 2.27, 22.529], [1.714, 6.114, 20.591], [0.06, 5.844, 18.764], [8.881, 4.589, 18.942], [6.944, 7.435, 20.493], [8.704, 10.371, 24.538], [3.448, 2.27, 22.529], [5.028, 4.53, 19.052], [-0.044, 4.797, 22.726], [1.705, 10.37, 24.539], [1.698, 3.417, 20.805], [5.202, 2.313, 24.484], [-0.035, 3.314, 18.829], [3.473, 7.231, 20.324], [1.707, 5.12, 24.54], [3.455, 1.019, 24.113], [8.701, 2.313, 24.484], [3.454, 4.796, 22.725], [5.202, 7.563, 24.487], [8.704, 3.684, 23.013], [1.603, 3.164, 14.445], [6.955, 1.02, 24.111], [3.454, 10.046, 22.725], [-0.024, 0.589, 18.764], [2.68, 6.942, 16.014], [5.204, 8.934, 23.014], [3.412, 1.96, 20.412], [6.95, 2.272, 22.528], [5.162, 3.473, 20.822], [8.642, 9.974, 19.29], [8.705, 5.122, 24.538], [8.694, 8.633, 20.931], [6.955, 4.799, 22.723], [8.489, 5.298, 16.964], [5.994, 4.46, 14.303], [2.808, 8.782, 15.774], [-0.028, 0.187, 16.728], [0.662, 0.935, 13.616], [4.731, 7.709, 14.299], [1.959, 5.386, 15.004], [9.171, 6.713, 15.92], [7.814, 6.517, 14.534], [8.484, 10.091, 17.236], [1.621, 4.176, 16.703], [5.544, 3.27, 15.66], [5.41, 6.163, 20.18], [-0.114, 8.641, 19.021], [7.274, 2.552, 15.994], [1.655, 0.836, 20.661], [9.853, 9.723, 15.079], [7.674, 5.038, 13.109], [6.882, 9.854, 16.027], [5.376, 4.758, 16.818], [3.477, 8.575, 18.867], [5.323, 10.266, 14.337], [5.839, 6.533, 15.377]]}, "run_times": ["melt and quench of 2 cells with the learned potential PET-MAD, 64 runs (166 atoms): 2,055 to 4,814 s each on 4 vCPUs (AMD EPYC, Intel Xeon).", "r²SCAN relaxation, 128 runs (166 atoms): 116 to 928 s each on 16 vCPUs (AMD EPYC, Intel Xeon).", "HSE06 single point, 4 runs (166 atoms): 445 to 542 s each on 16 vCPUs (AMD EPYC)."]}